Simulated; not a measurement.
{"formula": "Cs2Na2CeS4", "space_group": "C2/m", "property": "band gap", "method": {"name": "HSE06, without phonons or spin–orbit coupling, but for the values that name the coupling", "program": "dft", "known_error": "In our three tests on gaps that end in an empty f level, HSE06 without spin–orbit coupling lay 0 to 1.1 eV above the measured optical gap."}, "notes": ["HSE06's band edges were sought on its k-mesh, at points where the ground state's bands lie at or near their edges, and where its own levels pointed to a narrower gap. So a place that symmetry doesn't fix is usually taken from those bands, and is only rough.", "The change that spin–orbit coupling makes to the gap is from HSE06 made self-consistent with it.", "Coordinates of k are in the reciprocal axes of the conventional cell.", "The remaining notes are on the crystal's structure and ground state.", "r²SCAN leaves the 4f electron of trivalent Ce at the Fermi level, which can make an insulator a metal. A partly filled 4f shell has several states in r²SCAN, and a calculation can end in one that is up to 0.1 eV per atom above the lowest."], "caution": "The crystal's structure or ground state is in some doubt; see the notes after the results.", "values": {"band_gap_eV": 2.07, "gap_type": "indirect", "valence_top_at": "zone-boundary point k = (1, 0, −0.5)", "conduction_bottom_at": "zone-boundary point k = (0.5, 0.5, 0)", "least_direct_gap_eV": 2.29, "least_direct_gap_at": "near k = (1, 0.4, 0)", "band_gap_with_spin_orbit_eV": 1.98, "least_direct_gap_with_spin_orbit_eV": 2.19}, "structure": {"cell": {"a": 15.926, "b": 4.331, "c": 7.988, "beta": 109.97}, "sites": [["Cs", "4i", 0.1368, 0, 0.5588], ["Na", "4i", 0.3207, 0, 0.0261], ["Ce", "2a", 0, 0, 0], ["S", "4i", 0.1823, 0, 0.1637], ["S", "4i", 0.4929, 0, 0.2205]], "relaxed_in": "r²SCAN+rVV10", "starting_structure": "a calculated one from the Alexandria database"}, "ground_state": {"method": "r²SCAN+rVV10", "program": "dft", "energy_above_hull_meV_per_atom": 35, "band_gap_eV": 1.22, "magnetic_order": "none"}, "notes_on_the_results": {"notes": ["The remaining notes are on the crystal's structure and ground state.", "Its Ce comes out tetravalent, with no moment, which is doubtful in a compound without N, O, F or Cl: in our tests Ce was trivalent in all 30 such compounds that had a gap and a measured structure, though most of their formulas ask for that. So the real crystal, if it exists, may have moments on Ce, and then a narrower gap or none, whatever the method's usual error."]}, "run_times": {"this_property": ["HSE06 single point with band energies, 2 runs (9 atoms, bands at 8 k-points): 38 s (16 k-points) and 2.3 min (80 k-points) on 16 vCPUs (AMD EPYC).", "r²SCAN+SOC single point with band energies (9 atoms, 24 k-points, with a search for the band edges over many further k-points): 7 s on 16 vCPUs (AMD EPYC).", "HSE06+SOC single point with band energies (9 atoms, 16 k-points, bands at 2 k-points): 3.0 min on 16 vCPUs (Intel Xeon).", "r²SCAN single point, 2 runs (9 atoms): 10 s (36 k-points) and 25 s (160 k-points) on 4 vCPUs (Intel Xeon).", "r²SCAN single point with band energies (9 atoms, 36 k-points, bands at 100 k-points): 4 s on 16 vCPUs (AMD EPYC).", "r²SCAN single point with band energies (9 atoms, 36 k-points, bands at 28 k-points): 17 s on 4 vCPUs (Intel Xeon).", "Together these used 1.7 vCPU-hours."]}}